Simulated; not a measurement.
{"formula": "Sr2Ca2Mn3TiO12", "space_group": "Pm", "property": "Bader charges", "method": {"name": "r²SCAN+U (U = 1.7 eV on Mn and 1.4 eV on Ti), with Bader's analysis of the density", "program": "our DFT code", "known_error": "In our tests on over 100 crystals, our DFT code's and VASP's mean charges of an element differed by 0.01 e in the median, and by about 0.3 e at most, in perchlorates, where our DFT code's match a calculation with all the electrons."}, "notes": ["Sites are numbered by element in the order of the structure's list, and are given only where an element's atoms differ by 0.05 e or more.", "A Bader charge is not an oxidation state: in a salt it's usually smaller, and in an alloy it also counts how the atoms share the space.", "Our own script averages the atoms' charges, and gives any maximum of the density on a bond between two like atoms of a non-metal or metalloid to those atoms.", "The remaining notes are on the crystal's structure and ground state.", "In our tests on oxides, the gap in r²SCAN with a U missed measured ones by 0.5 eV on average, and was about as often too wide as too narrow.", "r²SCAN+U can choose the wrong magnetic order, or give one to a crystal that really has none."], "structure": {"cell": {"a": 7.58, "b": 7.583, "c": 7.582, "beta": 90.05}, "sites": [["Sr", "1a", 0.0003, 0, 0.0001], ["Sr", "1a", 0.5037, 0, 0.5072], ["Sr", "1b", -0.0123, 0.5, -0.0005], ["Sr", "1b", 0.4829, 0.5, 0.0015], ["Ca", "1a", 0.0154, 0, 0.5047], ["Ca", "1a", 0.4929, 0, 1.0009], ["Ca", "1b", -0.0017, 0.5, 0.5073], ["Ca", "1b", 0.4864, 0.5, 0.5083], ["Mn", "2c", 0.2457, 0.2508, 0.2558], ["Mn", "2c", 0.2452, 0.2504, 0.7515], ["Mn", "2c", 0.7457, 0.2494, 0.7514], ["Ti", "2c", 0.746, 0.2494, 0.2569], ["O", "1a", 0.2659, 0, 0.2779], ["O", "1a", 0.2555, 0, 0.7286], ["O", "1a", 0.7152, 0, 0.2214], ["O", "1a", 0.7221, 0, 0.7913], ["O", "1b", 0.2204, 0.5, 0.2335], ["O", "1b", 0.2307, 0.5, 0.7716], ["O", "1b", 0.7686, 0.5, 0.289], ["O", "1b", 0.7609, 0.5, 0.7104], ["O", "2c", 0.0003, 0.2287, 0.2379], ["O", "2c", 0.2177, 0.2741, 0.5041], ["O", "2c", 0.2743, 0.2245, 0.0026], ["O", "2c", 0.4911, 0.2768, 0.2803], ["O", "2c", 0.495, 0.2689, 0.7249], ["O", "2c", 0.7289, 0.279, -0.0016], ["O", "2c", 0.7723, 0.2107, 0.5083], ["O", "2c", 0.9967, 0.2373, 0.7716]], "relaxed_in": "r²SCAN+U (U = 1.7 eV on Mn and 1.4 eV on Ti)", "starting_structure": "a calculated one from the Materials Project"}, "values": {"mean_charges_e": {"Sr": 1.61, "Ca": 1.62, "Mn": 2.02, "Ti": 2.37, "O": -1.24}, "charges_of_unlike_sites_e": {"O1": -1.22, "O2": -1.23, "O3": -1.31, "O4": -1.21, "O5": -1.21, "O6": -1.22, "O7": -1.31, "O8": -1.22, "O9": -1.26, "O10": -1.21, "O11": -1.23, "O12": -1.27, "O13": -1.22, "O14": -1.27, "O15": -1.25, "O16": -1.22}, "mean_basin_volumes_Å3": {"Sr": 14.4, "Ca": 11.3, "Mn": 6.6, "Ti": 6.6, "O": 11.7}}, "ground_state": {"method": "r²SCAN+U", "program": "our DFT code", "energy_above_hull_meV_per_atom": 34, "magnetic_order": "antiferromagnetic"}, "run_times": {"this_property": ["Our DFT code, r²SCAN+U single point with Bader charges (80 atoms, 48 k-points, spin-polarised): 4.0 min on 16 vCPUs (AMD EPYC)."]}}